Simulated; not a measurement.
{"formula": "CuGaF5", "space_group": "Immm", "property": "relaxed structure and formation energy", "method": {"name": "r²SCAN", "program": "dft", "known_error": "On oxides and halides in our tests, it missed measured formation enthalpies by 0.07 eV per atom and volumes by 1% on average. Its competing phases and elements may have used any of our builds. Put on one zero, their energies agreed within 0.13 meV per atom in nine of ten, but about one magnetic run in fifty ended in another state."}, "notes": ["A learned potential took the relaxation's first steps, and DFT finished it. No distortion of lower symmetry was looked for, except any that an order of spins or orbitals brings, so the crystal may be unstable against one.", "The hull is built from a list of measured and predicted phases of these elements, in the same method. Most of those were relaxed by a learned potential and then loosely by DFT, which in a few left the potential's cell as it was.", "In our tests the cohesive energies of 22 transition metals missed by 0.4 eV per atom on average, and a compound carries its elements' errors in proportion.", "A label such as F1 counts that element's sites, in the structure's order.", "The formation energy is relative to fcc Cu, α-Ga and F₂ molecules.", "Our list of phases has no other structure of this formula, so none was compared.", "Its gap is called direct or indirect in the zone of the magnetic cell, which is twice as large as the crystal's primitive cell and folds its bands.", "r²SCAN can choose the wrong magnetic order, or give one to a crystal that really has none."], "caution": "Some of these results are doubtful; see the notes after them.", "structure": {"cell": {"a": 3.698, "b": 6.223, "c": 7.455}, "sites": [["Cu", "2a", 0, 0, 0], ["Ga", "2c", 0.5, 0.5, 0], ["F", "2d", 0.5, 0, 0.5], ["F", "4h", 0, 0.3009, 0.5], ["F", "4i", 0, 0, 0.2457]], "relaxed_in": "r²SCAN", "before_relaxation": {"source": "a calculated one from the Alexandria database", "space_group": "Immm", "cell": {"a": 3.756, "b": 6.339, "c": 7.563}, "sites": [["Cu", "2a", 0, 0, 0], ["Ga", "2c", 0.5, 0.5, 0], ["F", "2d", 0.5, 0, 0.5], ["F", "4h", 0, 0.3004, 0.5], ["F", "4i", 0, 0, 0.2457]]}}, "values": {"formation_energy_eV_per_atom": -2.382, "energy_above_hull_meV_per_atom": 62, "cohesive_energy_eV_per_atom": 3.97, "band_gap_eV": 1.47, "gap_is_direct": true, "least_direct_gap_eV": 1.47, "density_g_per_cm3": 4.42, "volume_Å3_per_atom": 12.26, "magnetic_order": "antiferromagnetic", "kind_of_order_is_decided_in_this_method": true, "net_moment_μB_per_formula_unit": 0.0, "dimensions_of_bonding": 3, "is_polar": false, "nearest_neighbours_Å": {"Cu–F": 1.83, "Ga–F": 1.85}, "neighbours": {"Cu": "6 F (2 at 1.83 and 4 at 2.23 Å, the nearest two 180° apart)", "Ga": "6 F (2 at 1.85, 2 at 1.87 and 2 at 1.90 Å) [GaF₆ octahedron]", "F1": "2 Ga at 1.85 Å (180° apart)", "F2": "1 Ga at 1.87 Å and 2 Cu at 2.23 Å", "F3": "1 Cu at 1.83 Å and 1 Ga at 1.90 Å (Cu–F–Ga 180°)"}, "shortest_distances_of_other_pairs_Å": {"Cu–Ga": 3.62, "Cu–Cu": 3.7, "Ga–Ga": 3.7}, "lowest_mixture_of_other_formulas": [{"formula": "GaF3", "space_group": "R-3c", "share_of_atoms": 0.571, "formation_energy_eV_per_atom": -2.903, "structure_is_from": "the Materials Project"}, {"formula": "CuF2", "space_group": "P2_1/c", "share_of_atoms": 0.429, "formation_energy_eV_per_atom": -1.833, "structure_is_from": "the Materials Project"}], "energy_above_that_mixture_meV_per_atom": 62}, "notes_on_the_results": {"notes": ["Through its 6 F, Cu shares edges with 2 Cu, and corners with 6 Ga. Through its 6 F, Ga shares corners with 6 Cu and 2 Ga (Ga–F–Ga 180°).", "Without a U, the gap in r²SCAN of a compound with moments on an open d shell can be several times too narrow."]}, "run_times": {"relaxation_and_ground_state": ["The learned potential PET-MAD, first guess at the structure, which DFT may not use (7 atoms): 14 s on 4 vCPUs (AMD EPYC).", "r²SCAN single point, 7 runs: from 6 s (7 atoms, 256 k-points, light settings) to 23 s (7 atoms, 576 k-points, spin-polarised) on 4 vCPUs (AMD EPYC), summing to 93 s.", "r²SCAN single point, 6 runs (spin-polarised): from 6 s (14 atoms, 128 k-points, light settings) to 11 s (28 atoms, 64 k-points, light settings) on 16 vCPUs, summing to 51 s.", "r²SCAN relaxation (7 atoms, 256 k-points, spin-polarised, 5 steps): 9 s on 16 vCPUs (Intel Xeon).", "r²SCAN single point with band energies, 2 runs (14 atoms, 250 k-points, spin-polarised): 11 s (bands at 28 k-points) and 14 s (bands at 109 k-points) on 16 vCPUs (AMD EPYC).", "Together these used 30 vCPU-minutes."]}}